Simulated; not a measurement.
{"formula": "SrMg2N2", "space_group": "P-3m1", "property": "Seebeck coefficient against doping and temperature", "of": {"carriers": "electrons"}, "method": {"name": "Boltzmann equation at a constant relaxation time, on HSE06's bands with spin–orbit coupling, as our own script fitted them to its levels and r²SCAN's", "program": "The DFT code and BoltzTraP2 26.3.1"}, "notes": ["BoltzTraP2 interpolated the bands from 235 k-points that symmetry leaves distinct, and misses further points near the edges by about 2 meV.", "Each mass is that of one parabolic band with as many electrons and the same conductivity or Seebeck coefficient.", "The values without an axis are for grains of all orientations side by side.", "While one sign of carrier conducts, the coefficient depends on how the relaxation time changes with energy, and not on its length. The second set of values has scattering in proportion to the density of states, which in doped crystals missed measurements by more, nearly always falling short, and sometimes had the wrong sign.", "Doping only moves the Fermi level in the static crystal's bands, which is crude at 10²¹ per cm³. Phonon drag and polarons are left out, and whether the crystal can be so doped or so heated isn't calculated.", "The remaining notes are on the crystal's structure and ground state.", "The gap in r²SCAN is typically 20 to 30% too narrow, by our tests."], "caution": "Some of these results are doubtful; see the notes after them.", "structure": {"cell": {"a": 3.612, "c": 6.346}, "sites": [["Sr", "1a", 0, 0, 0], ["Mg", "2d", "1/3", "2/3", 0.3694], ["N", "2d", "1/3", "2/3", 0.7195]], "relaxed_in": "r²SCAN", "starting_structure": "a calculated one from the Materials Project"}, "values": {"net_doping_per_cm3": [1e+18, 1e+19, 1e+20, 1e+21], "seebeck_coefficient_microvolt_per_K": {"300 K": [-313, -148, -108, -40], "600 K": [-493, -312, -187, -78], "900 K": [-613, -419, -250, -111]}, "seebeck_coefficient_with_scattering_by_density_of_states_microvolt_per_K": {"300 K": [-252, -82, 35, -20], "600 K": [-356, -167, -22, -36], "900 K": [-442, -248, -82, -47]}, "seebeck_coefficient_by_axis_microvolt_per_K": {"a": {"300 K": [-316, -154, -120, -42], "600 K": [-511, -330, -201, -82], "900 K": [-630, -436, -262, -117]}, "c": {"300 K": [-309, -139, -81, -34], "600 K": [-459, -275, -152, -64], "900 K": [-569, -376, -212, -88]}}, "conductivity_over_relaxation_time_1e18_per_ohm_m_s": {"300 K": [0.12, 1.1, 7.8, 56], "600 K": [0.091, 0.87, 7.1, 55], "900 K": [0.072, 0.71, 6.5, 53]}, "conductivity_over_relaxation_time_by_axis_1e18_per_ohm_m_s": {"a": {"300 K": [0.11, 1.0, 8.2, 67], "600 K": [0.09, 0.88, 7.8, 66], "900 K": [0.078, 0.77, 7.3, 65]}, "c": {"300 K": [0.14, 1.3, 6.9, 33], "600 K": [0.093, 0.86, 5.8, 32], "900 K": [0.061, 0.59, 4.8, 30]}}, "fermi_level_above_the_conduction_band_bottom_eV": {"300 K": [-0.02, 0.06, 0.19, 0.4], "600 K": [-0.13, -0.01, 0.15, 0.38], "900 K": [-0.29, -0.11, 0.09, 0.37]}, "conductivity_mass_in_electron_masses": {"300 K": [0.24, 0.25, 0.36, 0.5], "600 K": [0.31, 0.32, 0.4, 0.51], "900 K": [0.39, 0.4, 0.43, 0.53]}, "seebeck_mass_in_electron_masses": {"300 K": [0.24, 0.28, 0.85, 1.4], "600 K": [0.5, 0.56, 0.93, 1.4], "900 K": [0.84, 0.87, 1.1, 1.4]}, "highest_power_factor_over_relaxation_time_1e10_W_per_m_K2_s": {"300 K": 11, "600 K": 36, "900 K": 66}, "doping_at_that_power_factor_per_cm3": {"300 K": 3e+20, "600 K": 5e+20, "900 K": 8e+20}, "seebeck_coefficient_at_that_power_factor_microvolt_per_K": {"300 K": -79, "600 K": -108, "900 K": -124}, "with_a_coefficient_of_at_least_100_microvolt_per_K": {"highest_power_factor_over_relaxation_time_1e10_W_per_m_K2_s": {"300 K": 10}, "doping_at_that_power_factor_per_cm3": {"300 K": 1e+20}, "seebeck_coefficient_at_that_power_factor_microvolt_per_K": {"300 K": -100}}, "gap_of_these_bands_eV": 2.9}, "ground_state": {"method": "r²SCAN", "program": "dft", "energy_above_hull_meV_per_atom": 0, "magnetic_order": "none"}, "notes_on_the_results": {"notes": ["The bands are r²SCAN's, corrected by a fit to HSE06's own levels at 60 k-points. Near the edges the fit misses a point that is left out of it by about 1 meV, on average.", "The bands have a gap of 2.90 eV, against a gap of 2.41 eV in r²SCAN with spin–orbit coupling.", "Within 0.3 eV of their bottom, the conduction bands have minima at Γ (one valley) and at M (3 valleys, 0.16 eV higher). Valleys with a barrier of under 15 meV between them count as one.", "The highest power factor is sought among the dopings of 10¹⁷ to 10²¹ per cm³ that give the coefficient the carriers' own sign, and leave the Fermi level within 0.5 eV of the gap. At 300 K its coefficient is under 100 μV/K in size, so the carriers' own conduction of heat would leave a poor thermoelectric."], "on_the_method": {"known_error": "In our only tests with gaps over 1 eV in r²SCAN, on three oxides and TiCoSb, whose gaps reach 2.2 eV, it fell short of all 14 measured coefficients, typically by a third."}}, "run_times": {"this_property": ["r²SCAN+SOC single point with band energies, 4 runs (5 atoms, 196 k-points): from 9 s (bands at 12 k-points) to 14 s (bands at 72 k-points) on 4 vCPUs (AMD EPYC), summing to 45 s.", "r²SCAN+SOC single point with band energies (5 atoms, 196 k-points, bands at 192 k-points): 10 s on 16 vCPUs (AMD EPYC).", "Gaussian-process model of a hybrid's correction to the bands, 3 runs: 1 to 2 s each on 4 vCPUs, summing to 5 s.", "HSE06+SOC single point with band energies, 2 runs (5 atoms, 75 k-points, light settings): 27 s (bands at 20 k-points) and 31 s (bands at 28 k-points) on 16 vCPUs (AMD EPYC).", "BoltzTraP2, band interpolation and Boltzmann transport (5 atoms, 6 bands, 235 irreducible k-points): 7 s on 4 vCPUs (Intel Xeon).", "BoltzTraP2, band interpolation and search for valleys (5 atoms, 6 bands, 235 irreducible k-points): 4 s on 4 vCPUs (Intel Xeon).", "Together these used 22 vCPU-minutes."]}}